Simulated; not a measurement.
{"formula": "K2Ag2ZrSe4", "space_group": "C222", "property": "electric field gradients and quadrupole couplings", "method": {"name": "r²SCAN+rVV10", "program": "dft", "known_error": "In our tests on 74 crystals, 83 quadrupole couplings of various elements lay typically 10% from the measured ones, and within 25% four times in five, though small ones can be far off."}, "notes": ["The gradients are for atoms at rest. Vzz is the tensor's principal value of largest size. A coupling is the size of eQVzz/h, for the isotope's tabulated quadrupole moment Q (Stone, IAEA, INDC(NDS)-0833, 2021). A site's number counts its element's sites in the structure's order.", "The remaining notes are on the crystal's structure and ground state.", "r²SCAN+rVV10 puts Cu's and Ag's filled d levels too high, so such a compound's gap is typically 0.6 to 1.1 eV too narrow, and can close."], "caution": "Some of these results are doubtful; see the notes after them.", "values": {"sites": {"K": {"Vzz_1e21_V_per_m2": 0.58, "asymmetry": 0.88, "Vzz_axis": "at 78° to its shortest bond (to Se)", "isotope": "39K", "quadrupole_coupling_size_MHz": 0.847, "highest_NQR_line_MHz": 0.475}, "Ag1": {"Vzz_1e21_V_per_m2": -2.59, "asymmetry": 0.48}, "Ag2": {"Vzz_1e21_V_per_m2": -2.7, "asymmetry": 0.55}, "Zr": {"Vzz_1e21_V_per_m2": -0.39, "asymmetry": 0.82, "isotope": "91Zr", "quadrupole_coupling_size_MHz": 1.67, "highest_NQR_line_MHz": 0.455}, "Se": {"Vzz_1e21_V_per_m2": 11.4, "asymmetry": 0.71}}}, "structure": {"cell": {"a": 6.131, "b": 13.587, "c": 6.113}, "sites": [["K", "4k", 0.25, 0.25, 0.2605], ["Ag", "2a", 0, 0, 0], ["Ag", "2c", 0.5, 0, 0.5], ["Zr", "2b", 0, 0.5, 0], ["Se", "8l", 0.235, 0.3864, 0.7652]], "relaxed_in": "r²SCAN+rVV10", "starting_structure": "a calculated one from the Open Quantum Materials Database"}, "ground_state": {"method": "r²SCAN+rVV10", "program": "dft", "energy_above_hull_meV_per_atom": 27, "magnetic_order": "none"}, "notes_on_the_results": {"notes": ["Where the asymmetry is near 1, Vzz's sign and axis say little."]}, "run_times": {"this_property": ["r²SCAN+rVV10 single point with electric field gradients (9 atoms, 144 k-points): 23 s on 4 vCPUs (AMD EPYC)."]}}